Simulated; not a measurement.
{"material": "Na(110) on NiGe(111) (MnP structure)", "family": "metal films on silicides and a germanide", "design": {"metal": "Na(110)", "substrate": "NiGe(111)"}, "interface": "Na(110) on NiGe(111) (MnP structure)", "metal_structure": "bcc", "model": "A clean film on a clean face, at 0 K. It is strained to a common cell with at least six of its atoms to a layer, and never to a smaller one or a multiple of that, even where the two lattices match, so it usually meets the face at many different sites. The work of adhesion is the work to part them, or twice the metal's surface energy if that is less. The contact angle follows from it by the Young–Dupré equation.", "method": "r²SCAN+rVV10 with PAW at 450 eV, in the DFT code. The learned potential PET-MAD searched for the face's reconstruction and the film's placing, and DFT relaxed the lowest that it found, with the ceramic's lower half held and the film's outer layers rigid. There is no dipole correction. Each material's crystal and surface energy, and an insulator's band edges, were calculated once beforehand, and aren't among this design's timed runs.", "check_against_measurements": {"summary": "No measurement of wetting was found for these crystals, so the values are unchecked. On insulating oxides and halides, the same method's changes were 0.73 J/m² off, against 0.84 for predicting none.", "properties": {}}, "caution": "Some of these results are doubtful; see the notes after them.", "work_of_adhesion_J_per_m2": 0.53, "work_to_part_J_per_m2": 1.36, "work_to_part_before_sides_relax_J_per_m2": 1.52, "work_to_part_by_PET_MAD_J_per_m2": 1.16, "given_back_as_sides_relax_J_per_m2": {"film": 0.09, "ceramic": 0.07}, "contact_angle_degrees": 0, "metal_surface_energy_J_per_m2": 0.26, "ceramic_surface_energy_mean_of_both_faces_J_per_m2": 1.65, "first_layer_above_highest_ceramic_atom_angstrom": 1.45, "first_layer_to_nearest_ceramic_atom": {"Na–Ge": {"least_angstrom": 2.82, "mean_angstrom": 2.92, "film_atoms": 10, "film_atoms_near_the_least": 10, "near_means_within_angstrom": 0.35}, "Na–Ni": {"least_angstrom": 2.88, "mean_angstrom": 3.16, "film_atoms": 10, "film_atoms_near_the_least": 7, "near_means_within_angstrom": 0.35}}, "in_the_top_angstrom_of_a_cell_of_the_bare_face": "3 Ge", "area_angstrom2": 122.4, "film_principal_strains": [0.0353, -0.0563], "angle_as_laid_between_film_shortest_in_plane_bond_and_face_shortest_repeat_degrees": 20.1, "k_mesh": [3, 2, 1], "crystals": ["NiGe is indexed in Pnma, with a = 5.301 Å, b = 3.433 Å, c = 5.782 Å, as DFT relaxed it. It started from the Crystallography Open Database's entry 9008935, which PET-MAD relaxed first."], "structure_relaxed_by_PET_MAD": {"cell_angstrom": [[-8.182, 6.46, 0.0], [-10.765, -6.46, 0.0], [0.0, 0.0, 31.269]], "elements": ["Ge", "Ge", "Ge", "Ni", "Ni", "Ni", "Ge", "Ge", "Ge", "Ge", "Ge", "Ge", "Ni", "Ni", "Ni", "Ge", "Ge", "Ge", "Ni", "Ni", "Ni", "Ni", "Ni", "Ni", "Ge", "Ge", "Ge", "Ni", "Ni", "Ni", "Ge", "Ge", "Ge", "Ge", "Ge", "Ge", "Ni", "Ni", "Ni", "Ge", "Ge", "Ge", "Ni", "Ni", "Ni", "Ni", "Ni", "Ni", "Ge", "Ge", "Ge", "Ni", "Ni", "Ni", "Ge", "Ge", "Ge", "Ge", "Ge", "Ge", "Ni", "Ni", "Ni", "Ge", "Ge", "Ge", "Ni", "Ni", "Ni", "Ni", "Ni", "Ni", "Ge", "Ge", "Ge", "Ni", "Ni", "Ni", "Ge", "Ge", "Ge", "Ge", "Ge", "Ge", "Ni", "Ni", "Ni", "Ge", "Ge", "Ge", "Ni", "Ni", "Ni", "Ni", "Ni", "Ni", "Na", "Na", "Na", "Na", "Na", "Na", "Na", "Na", "Na", "Na", "Na", "Na", "Na", "Na", "Na", "Na", "Na", "Na", "Na", "Na", "Na", "Na", "Na", "Na", "Na", "Na", "Na", "Na", "Na", "Na", "Na", "Na", "Na", "Na", "Na", "Na", "Na", "Na", "Na", "Na"], "positions_angstrom": [[-12.132, 2.986, 5.5], [-5.816, 2.986, 5.5], [-10.265, -3.475, 5.5], [-5.622, -1.825, 5.874], [-7.488, 4.635, 5.874], [-11.937, -1.825, 5.874], [-4.12, -0.046, 5.765], [-16.751, -0.046, 5.765], [-10.436, -0.046, 5.765], [-9.678, 5.435, 5.924], [-14.127, -1.025, 5.924], [-7.812, -1.025, 5.924], [-12.694, 0.759, 6.163], [-6.379, 0.759, 6.163], [-10.828, -5.702, 6.163], [-8.301, 2.28, 6.201], [-12.75, -4.18, 6.201], [-14.616, 2.28, 6.201], [-10.525, 1.978, 6.999], [-4.21, 1.978, 6.999], [-8.659, -4.482, 6.999], [-3.294, -1.88, 7.229], [-15.925, -1.88, 7.229], [-9.61, -1.88, 7.229], [-5.588, -2.216, 8.124], [-7.454, 4.244, 8.124], [-11.903, -2.216, 8.124], [-1.098, -0.646, 8.326], [-13.729, -0.646, 8.326], [-7.413, -0.646, 8.326], [-12.296, 1.18, 8.425], [-5.98, 1.18, 8.425], [-10.429, -5.28, 8.425], [-9.702, 0.144, 8.519], [-3.387, 0.144, 8.519], [-16.018, 0.144, 8.519], [-8.284, 1.981, 8.674], [-12.733, -4.479, 8.674], [-14.599, 1.981, 8.674], [-10.09, 3.539, 8.74], [-14.54, -2.922, 8.74], [-8.224, -2.922, 8.74], [-12.357, 3.192, 9.642], [-6.042, 3.192, 9.642], [-10.491, -3.268, 9.642], [-5.157, -0.655, 9.914], [-17.788, -0.655, 9.914], [-11.472, -0.655, 9.914], [-9.248, 5.468, 10.713], [-13.737, -0.911, 10.706], [-7.428, -0.91, 10.662], [-9.306, 0.549, 10.926], [-2.971, 0.508, 10.889], [-15.627, 0.558, 10.914], [-7.823, 2.365, 10.992], [-12.352, -4.043, 10.952], [-14.182, 2.4, 10.982], [-11.583, 1.357, 11.22], [-5.136, 1.369, 11.449], [-9.711, -5.096, 11.21], [-10.118, 3.181, 11.081], [-14.598, -3.177, 11.024], [-8.291, -3.245, 11.056], [-3.737, -1.776, 11.455], [-16.372, -1.722, 11.543], [-10.128, -1.778, 11.466], [-7.78, 4.366, 12.188], [-12.362, -2.066, 12.18], [-5.984, -2.014, 12.043], [-7.105, 0.649, 12.504], [-11.671, -5.76, 12.434], [-13.517, 0.688, 12.498], [-9.632, 0.214, 13.37], [-3.179, 0.033, 13.444], [-15.829, 0.346, 13.449], [-11.446, 1.697, 13.579], [-5.149, 1.094, 14.04], [-9.59, -4.639, 13.556], [-10.368, 3.35, 14.871], [-15.109, -3.214, 14.7], [-8.505, -2.915, 14.861], [-13.488, 2.366, 14.498], [-6.935, 2.639, 13.994], [-11.743, -3.784, 13.908], [-4.102, -2.192, 13.77], [-6.039, 4.791, 14.052], [-10.411, -1.957, 13.845], [-6.175, -1.073, 14.194], [-8.028, 5.968, 14.111], [-12.353, -0.593, 14.147], [-9.923, 4.8, 13.11], [-14.491, -1.574, 13.149], [-8.182, -1.56, 12.975], [-9.048, 2.385, 13.18], [-13.804, -4.194, 13.042], [-7.188, -3.93, 13.146], [-19.184, 4.177, 16.626], [-14.863, 3.106, 17.047], [-11.61, 1.317, 16.637], [-16.38, 6.635, 15.96], [-21.164, 1.23, 16.129], [-17.461, 0.937, 16.352], [-14.474, -0.801, 16.251], [-12.305, 5.066, 16.52], [-18.925, -2.224, 16.522], [-24.524, 2.035, 16.983], [-19.609, 5.859, 19.833], [-16.177, 4.632, 19.809], [-12.421, 3.225, 19.876], [-8.824, 1.907, 19.567], [-21.908, 3.169, 19.549], [-18.426, 1.921, 19.741], [-14.88, 0.691, 19.77], [-24.286, 0.432, 19.911], [-20.76, -0.655, 19.619], [-17.175, -1.909, 19.773], [-19.148, 3.788, 22.792], [-15.617, 2.496, 22.792], [-12.086, 1.204, 22.792], [-16.736, 6.372, 22.792], [-21.559, 1.204, 22.792], [-18.028, -0.088, 22.792], [-14.497, -1.38, 22.792], [-13.206, 5.08, 22.792], [-20.439, -2.672, 22.792], [-25.09, 2.496, 22.792], [-19.708, 5.726, 25.769], [-16.177, 4.434, 25.769], [-12.646, 3.142, 25.769], [-9.114, 1.85, 25.769], [-22.119, 3.142, 25.769], [-18.588, 1.85, 25.769], [-15.057, 0.558, 25.769], [-24.53, 0.558, 25.769], [-20.999, -0.734, 25.769], [-17.468, -2.026, 25.769]]}, "structure_relaxed_by_DFT": {"cell_angstrom": [[-8.182, 6.46, 0.0], [-10.765, -6.46, 0.0], [0.0, 0.0, 31.269]], "elements": ["Ge", "Ge", "Ge", "Ni", "Ni", "Ni", "Ge", "Ge", "Ge", "Ge", "Ge", "Ge", "Ni", "Ni", "Ni", "Ge", "Ge", "Ge", "Ni", "Ni", "Ni", "Ni", "Ni", "Ni", "Ge", "Ge", "Ge", "Ni", "Ni", "Ni", "Ge", "Ge", "Ge", "Ge", "Ge", "Ge", "Ni", "Ni", "Ni", "Ge", "Ge", "Ge", "Ni", "Ni", "Ni", "Ni", "Ni", "Ni", "Ge", "Ge", "Ge", "Ni", "Ni", "Ni", "Ge", "Ge", "Ge", "Ge", "Ge", "Ge", "Ni", "Ni", "Ni", "Ge", "Ge", "Ge", "Ni", "Ni", "Ni", "Ni", "Ni", "Ni", "Ge", "Ge", "Ge", "Ni", "Ni", "Ni", "Ge", "Ge", "Ge", "Ge", "Ge", "Ge", "Ni", "Ni", "Ni", "Ge", "Ge", "Ge", "Ni", "Ni", "Ni", "Ni", "Ni", "Ni", "Na", "Na", "Na", "Na", "Na", "Na", "Na", "Na", "Na", "Na", "Na", "Na", "Na", "Na", "Na", "Na", "Na", "Na", "Na", "Na", "Na", "Na", "Na", "Na", "Na", "Na", "Na", "Na", "Na", "Na", "Na", "Na", "Na", "Na", "Na", "Na", "Na", "Na", "Na", "Na"], "positions_angstrom": [[-12.132, 2.986, 5.5], [-5.816, 2.986, 5.5], [-10.265, -3.475, 5.5], [-5.622, -1.825, 5.874], [-7.488, 4.635, 5.874], [-11.937, -1.825, 5.874], [-4.12, -0.046, 5.765], [-16.751, -0.046, 5.765], [-10.436, -0.046, 5.765], [-9.678, 5.435, 5.924], [-14.127, -1.025, 5.924], [-7.812, -1.025, 5.924], [-12.694, 0.759, 6.163], [-6.379, 0.759, 6.163], [-10.828, -5.702, 6.163], [-8.301, 2.28, 6.201], [-12.75, -4.18, 6.201], [-14.616, 2.28, 6.201], [-10.525, 1.978, 6.999], [-4.21, 1.978, 6.999], [-8.659, -4.482, 6.999], [-3.294, -1.88, 7.229], [-15.925, -1.88, 7.229], [-9.61, -1.88, 7.229], [-5.588, -2.216, 8.124], [-7.454, 4.244, 8.124], [-11.903, -2.216, 8.124], [-1.098, -0.646, 8.326], [-13.729, -0.646, 8.326], [-7.413, -0.646, 8.326], [-12.296, 1.18, 8.425], [-5.98, 1.18, 8.425], [-10.429, -5.28, 8.425], [-9.702, 0.144, 8.519], [-3.387, 0.144, 8.519], [-16.018, 0.144, 8.519], [-8.284, 1.981, 8.674], [-12.733, -4.479, 8.674], [-14.599, 1.981, 8.674], [-10.09, 3.539, 8.74], [-14.54, -2.922, 8.74], [-8.224, -2.922, 8.74], [-12.357, 3.192, 9.642], [-6.042, 3.192, 9.642], [-10.491, -3.268, 9.642], [-5.157, -0.655, 9.914], [-17.788, -0.655, 9.914], [-11.472, -0.655, 9.914], [-9.289, 5.469, 10.717], [-13.738, -0.964, 10.71], [-7.41, -0.965, 10.725], [-9.286, 0.58, 10.877], [-2.984, 0.549, 10.895], [-15.618, 0.545, 10.924], [-7.836, 2.394, 10.984], [-12.288, -4.1, 10.956], [-14.166, 2.372, 10.993], [-11.56, 1.382, 11.212], [-5.22, 1.389, 11.263], [-9.671, -5.075, 11.226], [-10.134, 3.23, 11.063], [-14.579, -3.219, 11.048], [-8.25, -3.225, 11.067], [-3.732, -1.742, 11.427], [-16.356, -1.745, 11.498], [-10.017, -1.717, 11.416], [-7.817, 4.378, 12.167], [-12.243, -2.092, 12.096], [-5.958, -2.106, 12.144], [-7.117, 0.627, 12.467], [-11.559, -5.873, 12.441], [-13.463, 0.626, 12.453], [-9.445, 0.17, 13.286], [-3.166, 0.073, 13.324], [-15.745, 0.135, 13.407], [-11.418, 1.593, 13.599], [-5.081, 1.569, 13.69], [-9.541, -4.887, 13.638], [-10.355, 3.206, 14.966], [-14.594, -3.264, 14.948], [-8.584, -3.153, 14.948], [-13.468, 2.519, 14.154], [-7.134, 2.565, 14.024], [-11.563, -3.804, 13.807], [-3.94, -2.145, 13.725], [-5.769, 4.364, 13.869], [-10.265, -1.98, 13.744], [-5.847, -0.689, 14.155], [-7.697, 5.813, 14.127], [-12.198, -0.63, 14.103], [-9.758, 4.86, 13.478], [-14.238, -1.644, 13.3], [-7.908, -1.598, 13.38], [-9.155, 2.406, 13.108], [-13.619, -4.154, 13.034], [-7.289, -4.068, 13.149], [-19.379, 4.049, 16.511], [-14.708, 3.127, 16.867], [-11.663, 1.22, 16.606], [-16.498, 6.231, 16.005], [-20.726, 0.801, 15.829], [-17.377, 0.845, 16.515], [-14.45, -0.688, 16.18], [-12.158, 4.992, 16.521], [-18.858, -2.371, 16.518], [-24.586, 1.658, 16.582], [-19.733, 5.776, 19.685], [-16.26, 4.616, 19.519], [-12.436, 3.232, 19.72], [-8.924, 1.882, 19.355], [-22.046, 3.072, 18.8], [-18.517, 1.964, 19.627], [-14.895, 0.711, 19.585], [-24.372, 0.44, 19.705], [-20.748, -0.652, 19.446], [-17.158, -1.936, 19.593], [-19.163, 3.822, 22.568], [-15.632, 2.53, 22.568], [-12.101, 1.238, 22.568], [-16.752, 6.406, 22.568], [-21.574, 1.238, 22.568], [-18.043, -0.054, 22.568], [-14.512, -1.346, 22.568], [-13.22, 5.114, 22.568], [-20.454, -2.638, 22.568], [-25.105, 2.53, 22.568], [-19.723, 5.76, 25.545], [-16.192, 4.468, 25.545], [-12.661, 3.176, 25.545], [-9.13, 1.884, 25.545], [-22.134, 3.176, 25.545], [-18.603, 1.884, 25.545], [-15.072, 0.592, 25.545], [-24.545, 0.592, 25.545], [-21.014, -0.7, 25.545], [-17.483, -1.992, 25.545]]}, "work_of_adhesion_is_capped": "The calculated work to part is larger than the metal's own work of cohesion, so the work of adhesion is the latter. The work to part is the interface's, and a margin of under about 0.1 J/m² doesn't settle which would break first.", "notes_on_the_results": {"warnings": ["The first layer's atoms have moved sideways against one another by 0.7 Å in rms, so that layer has turned or rearranged under the rest of the film, and the results are for that structure. In PET-MAD this placing takes 1.16 J/m² to part, against a median of 1.15 for all 16."]}, "run_times": ["search of a film's placings with PET-MAD (136 atoms): 121 s on 16 vCPUs (AMD EPYC).", "r²SCAN+rVV10 relaxation of a slab, 5 runs (40 to 136 atoms): 16 to 1,103 s each on 16 vCPUs (AMD EPYC, Intel Xeon)."]}